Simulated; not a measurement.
{"title": "Dissociative adsorption, on bare monoclinic ZrO₂(-111): MeOH dissociates at a bond to H", "sort": "dissociative adsorption", "process": "Steps of this sort occur in chemical vapour and atomic layer deposition. These molecules and this surface are one of many combinations that were calculated for comparison, and need not be a working process.", "equation": "MeOH → OMe* + H*", "notation": "A star marks what is bound to the surface.", "surface": "bare monoclinic ZrO₂(-111)", "molecules": ["MeOH, methanol"], "series": [{"series": "on several surfaces: MeOH dissociates at a bond to H", "what_changes": "the surface", "here": "bare monoclinic ZrO₂(-111)"}, {"series": "on bare monoclinic ZrO₂(-111): HY dissociates at a bond to H", "what_changes": "the molecule HY", "here": "MeOH"}], "method": {"slab": "The slab was cut from the bulk crystal, with 3 trilayers, of which the lowest is held. Its back is bare and relaxed. The cell has r²SCAN+rVV10's own lattice constants. For this record DFT relaxed all but the 36 held atoms of the slab's 108 (Zr₃₆O₇₂), in a periodic cell of 11.97 by 12.18 Å at 114° (1.33 nm²) that is 25 Å high. Any DFT that went into making the slab beforehand, as for its lattice constants, was done in our DFT code, another plane-wave PAW code.", "dft": "Plane-wave PAW DFT in VASP 6.6.1, with a cutoff of 500 eV, the Γ point alone, Gaussian smearing of 0.01 eV and a dipole correction. Each gas is one molecule in a box, at the same cutoff. The PAW datasets are VASP's C_GW_new, H_GW, O_GW_new and Zr_sv_GW, whose projectors are applied in real space on slabs. Structures were converged on r²SCAN+rVV10's own forces, to 0.03 eV/Å unless a doubt says otherwise, by our optimiser, in which a learned potential only chooses the next point. Each energy is then a single point from a fresh start, with its total moment held at a whole number. Where a closed shell on a slab had orbitals that polarise easily, or a narrow gap, a start with opposed moments was tried too, and a triplet if that won, if the gap was narrow or, in r²SCAN+rVV10, if one atom had filled and empty levels close together. A molecule with a small gap was tried at other total moments. Other methods began from r²SCAN+rVV10's moments, and on a slab kept an open shell's total. The lowest state is given, and that search can miss a lower one. The values in HSE06-D3(BJ), rev-vdW-DF2 and RPBE are such single points on r²SCAN+rVV10's structures, and not those methods' own minima or saddles. RPBE has no dispersion term, so can put a state that dispersion binds, as it does a large adsorbed molecule, far too high. The values on a finer k-mesh are single points on the same structures. Short launches in RPBE start each run, seed its spins, and print the charges of r²SCAN+rVV10's orbitals, which they then hold still. Their energies and forces, of which VASP can warn, aren't used.", "search": "Paths were searched with the potential PET-MAD (PET-MAD-S 1.6, learned from r²SCAN without spin), with D3(BJ) added. From 8 choices of reacting atoms it relaxed 205 poses with the bonds half made, tried to climb from 32 of them to saddles, and drove the bonds from 20 other starts, and found 38 paths, repeats included. The choices were of these sorts: with the molecule's H brought to an O atom bonded to two Zr, and its O to a Zr atom bonded to six O, across the bond between those; with the molecule's H brought to an O atom bonded to two Zr, and its O to a Zr atom bonded to six O; with the molecule's H brought to an O atom bonded to three Zr, and its O to a Zr atom bonded to six O, across the bond between those; with the molecule's H brought to an O atom bonded to three Zr, and its O to a Zr atom bonded to six O; with the molecule's H brought to an O atom bonded to four Zr, and its O to a Zr atom bonded to six O; with the molecule's H brought to an O atom bonded to four Zr, and its O to a Zr atom bonded to six O, across the bond between those. A second learned potential made 167 further searches for saddles and relaxed 200 poses of the adsorbed gas. 7 of the lowest paths were then tried in DFT. The record gives one that runs downhill from the gas if there is one, and otherwise the lowest, preferring those without side reactions. Each saddle has a negative curvature in DFT, and was followed down on both sides. A lower path, or another reaction altogether, may exist. Any barrier between the gas and the path's start wasn't searched for in DFT.", "zero_point_terms": "They are harmonic, from the vibrations of 16 atoms at and around the reacting bonds, with all the others held. Each is for r²SCAN+rVV10's own states, and needn't suit a method whose value is between others. DFT's are from central differences of 0.03 Å, which soften the turning of an X–H, so that a free H₂'s or HF's reads up to about 200i cm⁻¹. "}, "known_errors": ["This sort of step missed our check against measurements. Against 2 measured activation energies of water's and methanol's sticking on Si(001), with zero-point terms added, r²SCAN+rVV10 was off by 0.45 eV on average (123% of their mean size), and too low in each. On the same structures the error was 0.27 eV (74%) in HSE06-D3(BJ), 0.33 eV (92%) in rev-vdW-DF2, 0.15 eV (40%) in RPBE. An apparent activation energy of sticking is only a rough measure of the saddle's energy from the gas. No precursor was checked. These checks, and any counts of repeated searches, are from calculations in our DFT code, another code. On our DFT code's structures for 81 cases, VASP's barriers and energies differed from that code's by a mean 0.016 eV in r²SCAN+rVV10 (1.4% of their mean size), by 0.009 eV or less in HSE06-D3(BJ) and RPBE (under 1%), and by 0.031 eV in rev-vdW-DF2 (3%). In the 38 quickest of 64 cases that were repeated whole, r²SCAN+rVV10's values differed by a median 0.013 eV (1%). But three of those searches ended with another path or site, and had values up to fourfold, or 1.5 eV, apart.", "In 97 random steps of this kind, searched with one potential, a second search with twice the tries found a path more than 0.1 eV lower, or one with no barrier, in 16, where barriers averaged 0.9 eV. Three slower ones hadn't ended, and neither search can find a mechanism that wasn't among its routes.", "In our DFT code, a finer k-mesh moved barriers and reaction energies by under 0.01 eV on average (under 1%), and by 0.17 eV at most.", "Energies are electronic ones, extrapolated to no smearing, with no zero-point, thermal or entropy terms and no spin–orbit coupling. They hold for this slab and coverage, and the slab's size wasn't varied for this case."], "reacting_bonds": {"site_and_mechanism": "with the molecule's H brought to an O atom bonded to two Zr, and its O to a Zr atom bonded to six O", "bonds_to_form": ["H114–O107", "O110–Zr93"], "bonds_to_break": ["H114–O110"]}, "outcome": "One saddle was found on the path.", "values": [{"quantity": "barrier", "definition": "The energy of the saddle less that of the adsorbed complex. The path itself starts 0.10 eV above the latter, and no barrier between those two was calculated.", "eV": null}, {"quantity": "saddle's energy from the gas", "definition": "The energy of the saddle less that of the reactants apart. It's negative where the saddle lies below the gas's level.", "eV": null}, {"quantity": "reverse barrier", "definition": "The energy of the saddle less that of the path's end.", "eV": {"r²SCAN+rVV10": 0.25, "HSE06-D3(BJ)": 0.31, "rev-vdW-DF2": 0.21, "RPBE": 0.35, "r²SCAN+rVV10 on a finer k-mesh": 0.25}, "agreement": "The slab's 3 methods with dispersion span 0.10 eV, or 40% of r²SCAN+rVV10's value.", "zero_point_term_to_add_eV": {"r²SCAN+rVV10": -0.09}}, {"quantity": "adsorption energy", "definition": "The energy of the adsorbed complex less that of the reactants apart. It's negative where the gas binds, before it reacts. Only places near the reacting sites were searched.", "eV": {"r²SCAN+rVV10": -1.45, "HSE06-D3(BJ)": -1.4, "rev-vdW-DF2": -1.31, "RPBE": -0.51, "r²SCAN+rVV10 on a finer k-mesh": -1.45}, "agreement": "The slab's 3 methods with dispersion agree on the sign, and span 0.14 eV, or 10% of r²SCAN+rVV10's value. RPBE, without dispersion, has the same sign as r²SCAN+rVV10.", "zero_point_term_to_add_eV": {"r²SCAN+rVV10": 0.04}}, {"quantity": "reaction energy", "definition": "The energy of the path's end less that of the reactants apart. It's negative where the step releases energy. The product is the minimum in which this path ends, and may not be the lowest.", "eV": {"r²SCAN+rVV10": -1.49, "HSE06-D3(BJ)": -1.44, "rev-vdW-DF2": -1.32, "RPBE": -0.55, "r²SCAN+rVV10 on a finer k-mesh": -1.5}, "agreement": "The slab's 3 methods with dispersion agree on the sign, and span 0.17 eV, or 11% of r²SCAN+rVV10's value. RPBE, without dispersion, has the same sign as r²SCAN+rVV10.", "zero_point_term_to_add_eV": {"r²SCAN+rVV10": 0.03}}], "rate_constants": {"about": "log₁₀ of rates in s⁻¹ over one saddle at one site, by harmonic transition-state theory. Each takes its method's energies, and r²SCAN+rVV10's quantum vibrations of the atoms that the zero-point terms cover, with those under 50 cm⁻¹ raised to that. The spread is that of the methods with dispersion. It isn't the whole error, since tunnelling, other paths, anharmonic motion and the other atoms' entropy are left out. None is given where a barrier is too low for the theory, or from a molecule that the method binds by under 3kT. They haven't been checked against measurements, and aren't rates of growth or etching.", "tables": [{"of": "Backwards from the path's end over the saddle.", "rates": [{"celsius": 100, "log10_per_second": {"r²SCAN+rVV10": 10.1, "HSE06-D3(BJ)": 9.3, "rev-vdW-DF2": 10.7, "RPBE": 8.8}, "spread_in_decades": 1.4}, {"celsius": 200, "log10_per_second": {"r²SCAN+rVV10": 10.6, "HSE06-D3(BJ)": 10.0, "rev-vdW-DF2": 11.0, "RPBE": 9.5}, "spread_in_decades": 1.0}, {"celsius": 300, "log10_per_second": {"r²SCAN+rVV10": 10.9, "HSE06-D3(BJ)": 10.4, "rev-vdW-DF2": 11.3, "RPBE": 10.0}, "spread_in_decades": 0.9}, {"celsius": 400, "log10_per_second": {"r²SCAN+rVV10": 11.1, "HSE06-D3(BJ)": 10.7, "rev-vdW-DF2": 11.4, "RPBE": 10.3}, "spread_in_decades": 0.7}]}]}, "notes": ["A separate search over sites and conformers found no product of this equation alone that lies more than 0.05 eV below this path's.", "HSE06-D3(BJ)'s exact exchange is on VASP's coarser grid (PRECFOCK = Fast). "], "states": {"about": "All of these are r²SCAN+rVV10's, unless a key names another method. An atom's number is its place in the cell, and a bonded neighbour is any atom within about 1.3 times the sum of the covalent radii, which at a saddle can be a mere contact. Energies count from the surface before the step, with any arriving gas far away. An imaginary wavenumber is from DFT's curvature along a direction that the optimiser's model gave, so its size is roughly a lower limit. Stiff vibrations are the harmonic ones above 1300 cm⁻¹, of the atoms around the reacting bonds alone. A slab's gap and edges are those of the whole thin slab at its k-points, surface states and underside included, so they aren't the material's own. Where a molecule has no bound empty level, its LUMO is a state of its box. The dipole is the whole cell's, and is positive where its positive end is on top. Bader's charges are from VASP's smooth valence density, in basins that critic2 found, and in tests lay up to 0.23 e from those of our DFT code (about 6% of Si's, and 10% of H's). ", "in_order": [{"state": "the surface before the step", "is": "a minimum", "bonded_neighbours_Å": {"Zr93": "O72 2.02, O105 2.08, O86 2.11, O96 2.17, O81 2.24, O100 2.24", "O107": "Zr83 1.98, Zr97 1.98"}, "bader_charges_e": {"Zr93": 2.65, "O107": -1.21}, "gap_eV": {"r²SCAN+rVV10": 4.16, "HSE06-D3(BJ)": 5.25}, "band_edges_from_the_vacuum_eV": {"r²SCAN+rVV10": {"highest_filled": -6.88, "lowest_empty": -2.72}, "HSE06-D3(BJ)": {"highest_filled": -7.57, "lowest_empty": -2.32}}, "dipole_e_Å": 0.0}, {"state": "the arriving gas", "is": "a molecule of CH₄O", "lengths_Å": {"H114–O110": 0.96}, "stiff_vibrations_per_cm": [1370, 1464, 1486, 1502, 2982, 3036, 3113, 3803], "bonded_neighbours_Å": {"O110": "H114 0.96, C109 1.42", "H114": "O110 0.96"}, "bader_charges_e": {"O110": -1.17, "H114": 0.61}, "homo_lumo_gap_eV": {"r²SCAN+rVV10": 6.37, "HSE06-D3(BJ)": 7.05}}, {"state": "the adsorbed complex", "is": "a minimum off the path, the lowest that was found with the gas whole, which may lie at another site", "energy_eV": -1.45, "lengths_Å": {"H114–O110": 1.04, "O110–Zr89": 2.26, "H114–O107": 1.49}, "stiff_vibrations_per_cm": [1452, 1465, 1490, 1542, 2325, 3001, 3076, 3136], "bonded_neighbours_Å": {"Zr89": "O94 2.10, O78 2.13, O80 2.13, O87 2.15, O102 2.16, O68 2.23, O110 2.26", "O107": "Zr97 2.03, Zr83 2.07", "O110": "H114 1.04, C109 1.43, Zr89 2.26", "H114": "O110 1.04"}, "bader_charges_e": {"Zr89": 2.67, "O107": -1.27, "O110": -1.27, "H114": 0.68, "sum over the atoms from the gas": -0.01}, "gap_eV": {"r²SCAN+rVV10": 4.17, "HSE06-D3(BJ)": 5.25}, "dipole_e_Å": 0.24, "other_bonds_since_the_reactants": "Zr89–O110 formed"}, {"state": "the path's start", "is": "a minimum", "energy_eV": -1.35, "lengths_Å": {"H114–O107": 1.73, "O110–Zr93": 2.32, "H114–O110": 1.01}}, {"state": "the saddle", "is": "a saddle", "lengths_Å": {"O110–Zr93": 2.21, "H114–O110": 1.21}, "angles_deg": {"O110–H114–O107": 173, "H114–O110–Zr93": 101}, "imaginary_wavenumber_per_cm": 737, "stiff_vibrations_per_cm": [1327, 1448, 1463, 1482, 1550, 2816, 3033, 3100], "bonded_neighbours_Å": {"Zr93": "O105 2.10, O86 2.14, O72 2.15, O96 2.18, O110 2.21, O81 2.27, O100 2.30", "O110": "H114 1.21, C109 1.41, Zr93 2.21", "H114": "O110 1.21, O107 1.24"}, "bader_charges_e": {"Zr93": 2.69, "O107": -1.29, "O110": -1.22, "H114": 0.64, "sum over the atoms from the gas": -0.02}, "gap_eV": {"r²SCAN+rVV10": 4.16, "HSE06-D3(BJ)": 5.24}, "dipole_e_Å": 0.11}, {"state": "the path's end", "is": "a minimum", "energy_eV": -1.49, "lengths_Å": {"H114–O107": 0.98, "O110–Zr93": 2.01, "H114–O110": 2.11}, "stiff_vibrations_per_cm": [1441, 1461, 1480, 2766, 2989, 3035, 3507], "bonded_neighbours_Å": {"Zr93": "O110 2.01, O105 2.12, O86 2.15, O96 2.18, O72 2.24, O81 2.29, O100 2.38", "O107": "H114 0.98, Zr97 2.17, Zr83 2.21", "O110": "C109 1.39, Zr93 2.01", "H114": "O107 0.98"}, "bader_charges_e": {"Zr93": 2.68, "O107": -1.34, "O110": -1.21, "H114": 0.66, "sum over the atoms from the gas": 0.01}, "gap_eV": {"r²SCAN+rVV10": 3.97, "HSE06-D3(BJ)": 5.06}, "dipole_e_Å": 0.02}]}, "structures": {"about": "Positions in Å of the reacting groups and the atoms that hold them, with the vacuum along +z. The slab is periodic in its plane, so two bonded atoms may be printed a cell apart. The minima and saddles are r²SCAN+rVV10's.", "the path's start": "O72 -1.12 6.61 11.68; O81 -3.17 7.48 12.90; Zr83 2.11 9.25 13.32; O86 0.88 7.60 13.36; Zr93 -1.14 7.04 13.74; O96 0.14 5.28 13.95; Zr97 -0.54 10.99 13.87; O100 -1.78 9.17 14.25; O105 -2.33 5.44 14.37; O107 0.90 9.91 14.81; C109 0.75 6.95 16.50; O110 -0.27 7.66 15.80; H111 1.69 6.94 15.93; H112 0.95 7.44 17.46; H113 0.41 5.93 16.67; H114 0.10 8.56 15.56", "the saddle": "O72 -1.12 6.60 11.68; O81 -3.17 7.48 12.91; Zr83 2.13 9.22 13.28; O86 0.88 7.60 13.25; Zr93 -1.12 7.06 13.78; O96 0.15 5.30 13.95; Zr97 -0.58 10.99 13.85; O100 -1.80 9.21 14.24; O105 -2.32 5.45 14.37; O107 0.84 9.81 14.83; C109 0.84 7.05 16.35; O110 -0.18 7.74 15.66; H111 1.78 7.00 15.75; H112 1.10 7.58 17.27; H113 0.53 6.03 16.58; H114 0.30 8.80 15.31", "the path's end": "O72 -1.11 6.63 11.68; O81 -3.16 7.48 12.96; Zr83 2.17 9.19 13.25; O86 0.90 7.61 13.44; Zr93 -1.12 7.03 13.88; O96 0.12 5.24 13.86; Zr97 -0.63 11.02 13.83; O100 -1.80 9.27 14.30; O105 -2.36 5.38 14.37; O107 0.90 9.92 14.90; C109 0.58 6.68 16.45; O110 -0.45 7.31 15.76; H111 1.55 6.74 15.90; H112 0.76 7.17 17.42; H113 0.38 5.61 16.63; H114 0.50 9.15 15.35"}, "run_times": ["search for the step's paths with the learned potential PET-MAD and D3(BJ) (114 atoms): 5,449 s on 16 vCPUs (AMD EPYC).", "first guesses at the step's saddles with the learned potential PET-MAD and D3(BJ) (114 atoms): 355 s on 16 vCPUs (AMD EPYC).", "searches for saddles and their ends with a learned potential, and not DFT, 3 runs (114 atoms): 20 to 49 s each on one shared H100.", "turning groups about their bonds, with no energies: 3 s on 4 vCPUs (AMD EPYC).", "relaxations with a learned potential, and not DFT, 2 runs (114 atoms): 30 to 52 s each on one shared H100.", "checks of the proposed structures with the learned potential PET-MAD and D3(BJ), 2 runs (114 atoms): 21 to 367 s each on 8 vCPUs (AMD EPYC, Intel Xeon).", "r²SCAN+rVV10 relaxation in VASP, with the learned potential PET-MAD choosing the steps, 9 runs (108 to 114 atoms): 338 to 619 s each on 32 vCPUs (AMD EPYC, Intel Xeon).", "r²SCAN+rVV10 single point in VASP, after a rough start in RPBE, 16 runs (108 to 114 atoms): 263 to 590 s each on 32 vCPUs (AMD EPYC, Intel Xeon).", "r²SCAN+rVV10 relaxation of a molecule in VASP, with the learned potential PET-MAD choosing the steps (6 atoms): 160 s on 8 vCPUs (Intel Xeon).", "r²SCAN+rVV10 single point of a molecule in VASP, after a rough start in RPBE, 2 runs (6 atoms): 31 to 90 s each on 8 vCPUs (Intel Xeon).", "r²SCAN+rVV10 search for saddles and their ends in VASP, with the learned potential PET-MAD choosing the steps (114 atoms): 10,811 s on 32 vCPUs (AMD EPYC).", "search for the lowest product with the learned potential PET-MAD and D3(BJ) (114 atoms): 352 s on 16 vCPUs (AMD EPYC).", "rev-vdW-DF2 single point of a molecule in VASP, after a rough start in RPBE (6 atoms): 44 s on 8 vCPUs (Intel Xeon).", "RPBE single point of a molecule in VASP, after a rough start in RPBE (6 atoms): 26 s on 8 vCPUs (AMD EPYC).", "HSE06-D3(BJ) single point of a molecule in VASP, after a rough start in RPBE (6 atoms): 29 s on 8 vCPUs (Intel Xeon).", "rev-vdW-DF2 single point in VASP, after a rough start in RPBE, 4 runs (108 to 114 atoms): 283 to 407 s each on 16 vCPUs (AMD EPYC, Intel Xeon).", "RPBE single point in VASP, after a rough start in RPBE, 4 runs (108 to 114 atoms): 244 to 333 s each on 16 vCPUs (AMD EPYC).", "HSE06-D3(BJ) single point in VASP, after a rough start in RPBE, 4 runs (108 to 114 atoms): 792 to 1,412 s each on 32 vCPUs (AMD EPYC, Intel Xeon).", "r²SCAN+rVV10 force constants by finite differences in VASP, 4 runs (108 to 114 atoms): 10,784 to 14,257 s each on 32 vCPUs (AMD EPYC, Intel Xeon).", "r²SCAN+rVV10 force constants by finite differences in VASP (6 atoms): 867 s on 8 vCPUs (AMD EPYC)."]}